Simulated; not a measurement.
{"step": "CHCHCCH(O)CH2CH2CC* → CHCHCCH(O)CH2CHCC* + H*", "face": "Rh(100)", "about": "Part of a network of reactions for the thermal atomic layer deposition of Rh on itself. The slab was cut from the crystal at rev-vdW-DF2's lattice (a = 3.811 Å), and is 7.6 Å thick, with its lowest 60% of atoms held. In rev-vdW-DF2 its surface energy is 14% above that of the lowest face that was tried, (111). In rev-vdW-DF2's tests of this slab with Cl, CO and an adatom, a finer k-mesh than the energies' moved an energy of adsorption by up to 0.01 eV (0.6%), a wider cell (where the site was the same) by 0.007 eV (0.4%), and more held layers by 0.02 eV (1.1%), where the percentages are of those energies' mean size.", "method": "Plane-wave PAW DFT in our DFT code. rev-vdW-DF2 made the structures and vibrations, from starts that learned potentials proposed, and r²SCAN+rVV10, optB88-vdW and RPBE are single points on those structures. optB88-vdW is close kin to rev-vdW-DF2, so their agreement shows little, and RPBE has no dispersion, so it binds large fragments too weakly. A star marks what is adsorbed. Each fragment is alone in its cell on a clean face, where a film that grows is crowded and rough. Energies are electronic, with no zero-point energy unless they say so. The slab is Rh80, with its lowest 48 atoms held, in a cell of 1.16 nm² by 25 Å, with a dipole correction. Its k-mesh is 2×2 shifted for structures and 3×3 for energies, which are extrapolated from a Gaussian smearing of 0.2 eV. Each energy had a search for lower electronic states. rev-vdW-DF2's also tested for a magnet, and the other methods have spin only where it found one. Wavenumbers are with the slab held still, so by the reduced mass the stretch of a bond to one of its atoms is too low, by up to about half where that atom is much the lighter. Reactants and products are each at their lowest found, and apart, from runs that aren't among those timed here. Atoms count as bonded within 1.22 times the sum of their covalent radii plus 0.1 Å, and hollows of different stacking aren't told apart.", "search": "The learned potential PET-MAD began 18 scans and 40 guesses with the bonds half made, and refined the lowest, which it also tried at 24 other places. Another learned potential climbed from 32 copies of the lowest tops. DFT tried 1 of the lowest paths, and a lower one may exist. Moves between sites and conformers are taken to be faster than the step. One calculator jumped between all these structures, which is the likely cause of any warning on its trajectory's energy.", "known_errors": ["Against 15 barriers of small molecules on Ru, Rh, Ir and NiAl, derived from measurements (three are those of functionals that match molecular beams, one of them RPBE), the mean absolute error was 0.41 eV (46% of the mean size) in rev-vdW-DF2, 0.50 (55%) in r²SCAN+rVV10, 0.35 (39%) in optB88-vdW and 0.16 (18%) in RPBE. On average rev-vdW-DF2 put the 7 from the gas 0.56 eV (77%) too low, the 5 splittings on the surface 0.29 eV (31%) too low and the 3 recombinations 0.28 eV (22%) too high. In rev-vdW-DF2, 29 differences between them of over 0.2 eV (0.87 on average) were 58% off, and 86% had the right sign. So rev-vdW-DF2 missed our pass mark (0.2 eV and 25%, with differences under 50% off and 85% right in sign). RPBE met it. Trends between faces are barely tested. No measured case had a halogen, a precursor or a large ligand, or was on Mo or a silicide.", "A random 162 steps were searched again on PET-MAD alone, about three times as hard and from another seed. In rev-vdW-DF2 its top was over 0.1 eV lower (about 14% of a typical barrier) in 24, and that much higher in 11. Only 10 of the lower ones were converged saddles that lead to the products, and those were at most 0.5 eV lower.", "As a test of the program alone, VASP made r²SCAN+rVV10 single points on the same structures for 1099 steps of smaller fragments without spin. Its barriers differed from our DFT code's by a mean 0.004 eV (0.6% of their mean size), and by at most 0.03."], "outcome": "The top is a saddle that was converged on DFT's forces, with a negative curvature along its mode. DFT relaxations from its two sides gave the structures before and after it. Those could stop at 0.05 eV/Å, so either may be a shelf and no true minimum.", "top_above_the_reactants_eV": {"rev-vdW-DF2": 1.17, "r²SCAN+rVV10": 1.2, "optB88-vdW": 1.24, "RPBE": 1.32, "range": "0.15 eV, 12% of their mean size (0.07 eV without RPBE)"}, "reaction_energy_eV": {"rev-vdW-DF2": 0.58, "r²SCAN+rVV10": 0.46, "optB88-vdW": 0.59, "RPBE": 0.66, "range": "0.20 eV, 35% of their mean size (0.13 eV without RPBE)", "signs": "agree"}, "rates": {"about": "By transition-state theory, at kT/h over the highest in free energy of the top and the two sides, with no tunnelling, diffusion or count of equivalent paths. Where two fragments meet, a constant is per site, and is to be multiplied by both coverages. The adsorbate's atoms vibrate harmonically on a rigid slab, with imaginary modes and those under 50 cm⁻¹ raised to that, which understates the entropy of what is loosely bound.", "°C": [200, 300, 400], "forward": {"rev-vdW-DF2_zero_point_change_to_the_top_eV": -0.23, "rev-vdW-DF2_prefactor_over_the_top_at_300_°C_per_s": "1.2e+13", "log10_rate_constant_per_s": {"rev-vdW-DF2": [3.0, 4.8, 6.1], "r²SCAN+rVV10": [2.7, 4.6, 5.9], "optB88-vdW": [2.2, 4.2, 5.6], "RPBE": [1.4, 3.5, 5.0], "range": [1.6, 1.3, 1.1], "range_without_RPBE": [0.8, 0.6, 0.5]}}, "backward": {"rev-vdW-DF2_zero_point_change_to_the_top_eV": -0.1, "rev-vdW-DF2_prefactor_over_the_top_at_300_°C_per_s": "1.0e+13", "log10_rate_constant_per_s": {"rev-vdW-DF2": [7.6, 8.6, 9.3], "r²SCAN+rVV10": [6.0, 7.3, 8.2], "optB88-vdW": [7.0, 8.1, 8.9], "RPBE": [7.0, 8.1, 8.9], "range": [1.6, 1.3, 1.1], "range_without_RPBE": [1.6, 1.3, 1.1]}}}, "in_rev-vdW-DF2": {"apart": {"CHCHCCH(O)CH2CH2CC*": "C to 4 Rh; C to 2 Rh (×3); O to 2 Rh; C to 1 Rh", "CHCHCCH(O)CH2CHCC*": "C to 3 Rh; C to 2 Rh (×3); C to 1 Rh (×2); O to 2 Rh", "H*": "H to 2 Rh"}, "along_the_path": {"before": {"eV_against_the_top_on_the_structures_mesh": -0.99, "parting_C3–H5_Å": 1.1, "bonded": "C to 4 Rh; C to 2 Rh (×3); O to 2 Rh; C to 1 Rh"}, "top": {"eV_against_the_top_on_the_structures_mesh": 0.0, "parting_C3–H5_Å": 1.73, "bonded": "C to 4 Rh; C to 2 Rh (×3); H to 2 Rh; O to 2 Rh; C to 1 Rh"}, "after": {"eV_against_the_top_on_the_structures_mesh": -0.49, "parting_C3–H5_Å": 3.37, "bonded": "C to 4 Rh; C to 2 Rh (×3); H to 2 Rh; O to 2 Rh; C to 1 Rh"}}, "at_the_top": {"bonds_to_the_slab_Å": {"C1–Rh(s)": [2.05, 2.06, 2.23, 2.26], "C2–Rh(s)": [2.06, 2.12], "H5–Rh(s)": [1.85, 1.9], "O11–Rh(s)": [2.09, 2.1], "C12–Rh(s)": [2.03, 2.03], "C13–Rh(s)": [2.46], "C15–Rh(s)": [2.04, 2.04]}, "own_bonds_Å": {"C1–C2": 1.38, "C2–C3": 1.42, "C3–C6": 1.52, "C6–C9": 1.55, "C9–O11": 1.43, "C9–C12": 1.51, "C12–C13": 1.43, "C13–C15": 1.44}, "bader_charge_e": -1.24, "bader_charges_e": {"C1": -0.28, "C2": -0.29, "C3": 0.03, "C6": 0.05, "C9": 0.51, "O11": -0.94, "C12": -0.2, "C13": -0.07, "C15": -0.2}, "work_function_eV": {"clean": 5.37, "with_it": 4.39}, "d_band_centre_of_the_bonded_atoms_when_clean_eV": -1.69, "largest_move_of_a_slab_atom_Å": 0.25, "wavenumbers_cm-1": "832i 139 190 203 236 240 276 340 344 354 366 403 418 449 455 508 513 544 623 657 723 751 793 805 823 856 900 925 983 996 1040 1070 1143 1167 1180 1191 1263 1273 1305 1361 1388 1468 2861 2901 2959 2977 2983 3022", "structure_Å": "C1 0.00 0.00 1.07; C2 -1.27 0.03 1.61; C3 -2.40 -0.08 2.46; H4 -2.72 0.85 2.95; H5 -3.67 0.00 1.30; C6 -2.76 -1.35 3.21; H7 -2.03 -1.47 4.03; H8 -3.75 -1.21 3.68; C9 -2.78 -2.67 2.41; H10 -2.81 -3.50 3.14; O11 -3.98 -2.75 1.64; C12 -1.54 -2.79 1.55; C13 -0.31 -3.31 2.07; H14 -0.37 -3.97 2.95; C15 0.99 -2.87 1.66; H16 1.80 -2.97 2.40; Rh(s) -1.46 -1.41 0.07; Rh(s) -1.46 1.34 0.03; Rh(s) 1.26 -1.42 0.25; Rh(s) 1.26 1.28 0.08; Rh(s) -4.16 -1.34 0.11; Rh(s) -4.14 1.33 0.03; Rh(s) -4.14 -4.14 0.08; Rh(s) -1.45 -4.17 0.07; Rh(s) 1.27 -4.11 0.05"}}, "run_times": ["a search for a fragment's poses with the learned potential PET-MAD (96 atoms): 726 s on 16 vCPUs (AMD EPYC).", "a search for a step's saddles with the learned potential PET-MAD (96 atoms): 2,193 s on 16 vCPUs (Intel Xeon).", "rev-vdW-DF2 search for a saddle and its ends in our DFT code, with the learned potential PET-MAD choosing the steps (96 atoms): 1,179 s on 16 vCPUs (Intel Xeon).", "rev-vdW-DF2 relaxation of a slab in our DFT code (80 atoms): 67 s on 16 vCPUs (Intel Xeon).", "rev-vdW-DF2 single point on a slab in our DFT code, with a search for lower electronic states, 3 runs (80 to 96 atoms): 36 to 550 s each on 16 vCPUs (AMD EPYC).", "r²SCAN+rVV10 single point on a slab in our DFT code, with a search for lower electronic states, 2 runs (80 to 96 atoms): 157 to 315 s each on 16 vCPUs (AMD EPYC).", "optB88-vdW single point on a slab in our DFT code, with a search for lower electronic states, 2 runs (80 to 96 atoms): 65 to 129 s each on 16 vCPUs (AMD EPYC, Intel Xeon).", "RPBE single point on a slab in our DFT code, with a search for lower electronic states, 2 runs (80 to 96 atoms): 56 to 153 s each on 16 vCPUs (Intel Xeon).", "searches for saddles and their ends with a learned potential, and not DFT (96 atoms): 16 s on one shared H100.", "rev-vdW-DF2 force constants of an adsorbate by finite differences in our DFT code, 3 runs (96 atoms): 594 to 1,578 s each on 16 vCPUs (AMD EPYC, Intel Xeon)."]}